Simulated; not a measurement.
{"formula": "Cs4Fe2O5", "space_group": "C2/c", "property": "Bader charges", "method": {"name": "r²SCAN+U (U = 2.5 eV on Fe), with Bader's analysis of the density", "program": "our DFT code", "known_error": "In our tests on over 100 crystals, our DFT code's and VASP's mean charges of an element differed by 0.01 e in the median, and by about 0.3 e at most, in perchlorates, where our DFT code's match a calculation with all the electrons."}, "notes": ["A Bader charge is not an oxidation state: in a salt it's usually smaller, and in an alloy it also counts how the atoms share the space.", "Our own script averages the atoms' charges, and gives any maximum of the density on a bond between two like atoms of a non-metal or metalloid to those atoms.", "The remaining notes are on the crystal's structure and ground state.", "In our tests on oxides, the gap in r²SCAN with a U missed measured ones by 0.5 eV on average, and was about as often too wide as too narrow.", "r²SCAN+U can choose the wrong magnetic order, or give one to a crystal that really has none."], "caution": "The crystal's structure or ground state is in some doubt; see the notes after the results.", "values": {"mean_charges_e": {"Cs": 0.82, "Fe": 1.69, "O": -1.33}, "mean_basin_volumes_Å3": {"Cs": 34.0, "Fe": 10.2, "O": 17.9}}, "structure": {"cell": {"a": 7.454, "b": 18.169, "c": 7.689, "beta": 107.13}, "sites": [["Cs", "4e", 0, 0.0183, 0.25], ["Cs", "4e", 0, 0.4661, 0.25], ["Cs", "8f", 0.1542, 0.3214, 0.614], ["Fe", "8f", 0.1487, 0.1585, 0.9006], ["O", "4c", 0.25, 0.25, 0], ["O", "8f", 0.1204, 0.1526, 0.6422], ["O", "8f", 0.2224, 0.4186, 0.9682]], "relaxed_in": "r²SCAN+U (U = 2.5 eV on Fe)", "starting_structure": "a calculated one from the Materials Project"}, "ground_state": {"method": "r²SCAN+U", "program": "our DFT code", "energy_above_hull_meV_per_atom": 0, "magnetic_order": "antiferromagnetic"}, "notes_on_the_results": {"notes": ["The remaining notes are on the crystal's structure and ground state.", "Learned potentials relaxed some other structures of this formula and put them higher, and DFT didn't calculate them, so one may still be lower."]}, "run_times": {"this_property": ["Our DFT code, r²SCAN+U single point with Bader charges (22 atoms, 80 k-points, spin-polarised): 83 s on 16 vCPUs (AMD EPYC)."]}}